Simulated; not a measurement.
{"formula": "C22H19NOSe", "space_group": "P1", "property": "refractive index and optical absorption", "method": {"name": "r²SCAN+rVV10 by independent particles, moved to HSE06's gap, without excitons, local fields, phonons or spin–orbit coupling", "program": "dft", "known_error": "In our tests on three crystals of molecules or rare-gas atoms the refractive index was 6 to 9% too high, partly because their relaxed cells are denser than the measured ones."}, "notes": ["Local fields, which are strong in a molecule or a molecular ion, would lower the index most along its bonds, and can halve the birefringence, though they hardly changed a carbonate's.", "The onsets rest on HSE06's gap, which is too narrow in such crystals, and leave out excitons, which lower a real edge and so take back much of that error, or reverse it. In our two tests, that gap lay 0.3 and 0.4 eV above the measured edge of absorption.", "Coordinates of k are in the reciprocal axes of the conventional cell.", "The remaining notes are on the crystal's structure and ground state.", "In a crystal of molecules, the gap in r²SCAN+rVV10 was typically 35 to 45% narrower than by G₀W₀ in our tests."], "caution": "Some of these results are doubtful; see the notes after them.", "structure": {"cell": {"a": 6.851, "b": 7.743, "c": 9.128, "alpha": 103.86, "beta": 106.55, "gamma": 99.33}, "sites": [["C", "1a", 0, 0, 0], ["C", "1a", 0.0021, 0.4181, 0.6005], ["C", "1a", 0.0608, 0.1619, 0.967], ["C", "1a", 0.1889, 0.5027, 0.8903], ["C", "1a", 0.3911, 0.5339, 0.7131], ["C", "1a", 0.4117, 0.2079, 0.6098], ["C", "1a", 0.4197, 0.3818, 0.5895], ["C", "1a", 0.4424, 0.0681, 0.498], ["C", "1a", 0.4559, 0.4124, 0.4542], ["C", "1a", 0.4818, 0.1005, 0.3642], ["C", "1a", 0.4878, 0.2726, 0.3424], ["C", "1a", 0.6756, 0.0763, 0.012], ["C", "1a", 0.7377, 0.2403, 0.9826], ["C", "1a", 0.8062, 0.956, 0.0205], ["C", "1a", 0.9002, 0.8706, 0.5487], ["C", "1a", 0.9158, 0.8588, 0.398], ["C", "1a", 0.9283, 0.728, 0.6139], ["C", "1a", 0.9301, 0.2833, 0.9581], ["C", "1a", 0.9602, 0.7043, 0.3131], ["C", "1a", 0.9715, 0.5721, 0.5286], ["C", "1a", 0.9881, 0.5613, 0.3784], ["C", "1a", 0.9828, 0.4534, 0.9165], ["H", "1a", 0.0234, 0.4411, 0.3121], ["H", "1a", 0.0202, 0.3024, 0.5143], ["H", "1a", 0.1014, 0.9062, 0.0086], ["H", "1a", 0.2109, 0.1962, 0.9499], ["H", "1a", 0.3787, 0.1812, 0.7128], ["H", "1a", 0.389, 0.6566, 0.6737], ["H", "1a", 0.4337, 0.933, 0.5139], ["H", "1a", 0.4596, 0.546, 0.4355], ["H", "1a", 0.5045, -0.0095, 0.2767], ["H", "1a", 0.5171, 0.3003, 0.2386], ["H", "1a", 0.5189, 0.5699, 0.8271], ["H", "1a", 0.525, 0.0399, 0.0282], ["H", "1a", 0.6409, 0.3382, 0.9786], ["H", "1a", 0.7555, 0.8272, 0.0419], ["H", "1a", 0.8651, 0.9907, 0.6154], ["H", "1a", 0.8682, 0.3704, 0.6351], ["H", "1a", 0.8953, 0.9703, 0.3471], ["H", "1a", 0.9138, 0.7353, 0.7303], ["H", "1a", 0.9749, 0.695, 0.1966], ["O", "1a", 0.8675, 0.5588, 0.9056], ["N", "1a", 0.1942, 0.4799, 0.7436], ["Se", "1a", 0.404, 0.6048, 0.0805]], "relaxed_in": "r²SCAN+rVV10", "starting_structure": "a measured one from the Crystallography Open Database"}, "values": {"refractive_index_at_long_wavelengths": 1.85, "electronic_permittivity": 3.4, "refractive_index_at_589_nm": 1.92, "refractive_index_at_589_nm_by_polarisation": {"nearly perpendicular to the bc plane": 1.85, "at 50° from b": 1.92, "at 37° from c": 2.0}, "birefringence_at_long_wavelengths": 0.157, "birefringence_at_589_nm": 0.142, "abbe_number": 12, "onset_of_direct_absorption_at_1_per_μm_eV": 3.09, "onset_above_band_gap_eV": 0.04, "onset_of_direct_absorption_at_10_per_μm_eV": 3.1, "direct_absorption_at_589_nm_per_μm": 0, "efficiency_of_an_ideal_solar_cell_0.5_μm_thick_by_direct_absorption_percent": 2.4}, "ground_state": {"method": "r²SCAN+rVV10", "program": "dft", "energy_above_hull_meV_per_atom": 190, "magnetic_order": "none"}, "notes_on_the_results": {"notes": ["Every transition is moved up by 0.77 eV, which makes the least direct gap 3.09 eV, as in HSE06. The band gap in HSE06 is 3.05 eV, and without phonons nothing is absorbed between the two.", "The transition across r²SCAN+rVV10's least direct gap, at a point near k = (0.46, 0.11, −0.34), is weak: its Kane energy 2|p|²/m is 0.30 eV, as a mean over polarisations. The first transition at that point whose mean Kane energy is 1 eV or more lies 2.77 eV higher. But absorption is strong just above that gap, so the transition across the least direct gap doesn't describe the edge.", "Some polarisation reaches 1 per μm at 3.09 eV, but from 3.35 to 3.57 eV none does, and only at 3.83 eV do they all. The first polarisation lies at 34° from a and the last at 16° from b, 86° apart. In between, the strongest absorption falls back to 0.00 per μm, at 3.45 eV.", "Up to 10 eV, the mean ε₂, smoothed by 0.1 eV, has 5 peaks, of which the lowest in energy and the most prominent are 1.4 at 3.2 eV, 3.7 at 4.4 eV, 3.2 at 4.9 eV and 5.8 at 6.2 eV.", "Sunlight (AM1.5G) offers 1.6 mA/cm² above the band gap of 3.05 eV, of which a film 500 nm thick on a mirror, with no reflection at its front, absorbs 0.9. With only the radiative loss of a perfect absorber with that gap, a film's efficiency would be 2.4%.", "A weaker band lies below the main absorption, and the onset at 1 per μm may be either's."]}, "run_times": {"this_property": ["HSE06 single point with band energies (44 atoms, 36 k-points, bands at 7 k-points): 33 s on 32 vCPUs (AMD EPYC).", "r²SCAN+rVV10 single point with independent-particle optics (44 atoms, 45 k-points, 173 bands, k·p interpolation between the k-points): 49 s on 16 vCPUs (AMD EPYC).", "r²SCAN+rVV10 single point with independent-particle optics (44 atoms, 45 k-points, 1 k-point for the optics, 58 empty bands): 35 s on 16 vCPUs (AMD EPYC).", "Together these used 40 vCPU-minutes."]}}